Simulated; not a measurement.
{"formula": "AlV2O4", "space_group": "I4_1/amd", "property": "phonon-limited electrical resistivity", "method": {"name": "An attempt at harmonic phonons and their coupling to each spin's electrons by linear response in PBEsol, without spin–orbit coupling", "program": "dft", "known_error": "It leaves out magnons and disorder of the spins, and in our tests it gave 0.24 to 0.79 times the measured resistivities of seven magnets that are ordered at 300 K, and Fe's current a polarisation of 21%, against 77% measured in a film (arXiv:2412.20531)."}, "notes": ["It's in PBEsol since the DFT code's linear response in r²SCAN doesn't take magnets.", "The remaining notes are on the crystal's structure and ground state.", "Without a U, r²SCAN can turn an insulating oxide or halide with moments into a metal.", "r²SCAN can give a metal moments that are too large, or that the real one lacks, and can choose the wrong order."], "caution": "The crystal's structure or ground state is in some doubt; see the notes after the results.", "values": {"resistivity_300K_microohm_cm": null}, "structure": {"origin_choice": 2, "cell": {"a": 5.847, "c": 8.2}, "sites": [["Al", "4a", 0, 0.75, 0.125], ["V", "8d", 0, 0, 0.5], ["O", "16h", 0, -0.0014, 0.2496]], "relaxed_in": "r²SCAN", "starting_structure": "a calculated one from the Materials Project"}, "ground_state": {"method": "r²SCAN", "program": "dft", "energy_above_hull_meV_per_atom": 0, "magnetic_order": "antiferromagnetic"}, "notes_on_the_results": {"notes": ["No value is given. In PBEsol it has an imaginary harmonic phonon, of 12.0i meV at Γ. In this magnetic order the crystal may distort, or be held by its atoms' own motion, or the functional may be wrong. In that phonon, V has 84% of the atoms' mean square displacement and O 16%. Of the mean square motion between V and its nearest neighbours (O), 12% is along the bonds and the rest across them. The run stops at the first phonon past about 2.5i meV, so any that it hadn't reached may be more strongly imaginary. For the linear response, the crystal was first relaxed again in PBEsol, where its volume is 2.3% smaller and its space group becomes Fd-3m. The moments within its atoms' spheres are 14% below the ground state's.", "The remaining notes are on the crystal's structure and ground state.", "The crystal's structure is within 0.1 Å of space group Fd-3m.", "In its magnetic order, a distortion strains the crystal by up to 0.8%, which is averaged out in the structure that is given."]}, "run_times": {"this_property": ["PBEsol single point (14 atoms, 4×4×4 k-mesh, spin-polarised): 8 s on 4 vCPUs (AMD EPYC).", "PBEsol single point (14 atoms, 9×9×9 k-mesh, spin-polarised): 12 s on 16 vCPUs (AMD EPYC).", "PBEsol relaxation (14 atoms, 7×7×7 k-mesh, spin-polarised, 7 steps): 23 s on 16 vCPUs (AMD EPYC).", "PBEsol DFPT electron–phonon coupling with its ground state and Boltzmann resistivity, stopped early after an imaginary phonon (14 atoms, 6×6×6 k-mesh, 2×2×2 q-mesh, spin-polarised): 4.3 min on 60 vCPUs (Intel Xeon).", "Together these used 4.5 vCPU-hours."]}}